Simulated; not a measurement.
{"formula": "K3GdTe2O9", "space_group": "P6_3/mmc", "property": "relaxed structure and formation energy", "method": {"name": "r²SCAN", "program": "dft", "known_error": "On oxides and halides in our tests, it missed measured formation enthalpies by 0.07 eV per atom and volumes by 1% on average. Its competing phases and elements may have used any of our builds. Put on one zero, their energies agreed within 0.13 meV per atom in nine of ten, but about one magnetic run in fifty ended in another state."}, "notes": ["A learned potential took the relaxation's first steps, and DFT finished it. No distortion of lower symmetry was looked for, except any that an order of spins or orbitals brings, so the crystal may be unstable against one.", "The values with spin–orbit coupling rest on a further run, with no atom moved and the spins started along c. All the others leave it out.", "The hull is built from a list of measured and predicted phases of these elements, in the same method. Most of those were relaxed by a learned potential and then loosely by DFT, which in a few left the potential's cell as it was.", "A label such as K1 counts that element's sites, in the structure's order.", "Our list of phases has no other structure of this formula, so none was compared.", "The gap in r²SCAN is typically 20 to 30% too narrow, by our tests.", "r²SCAN can choose the wrong magnetic order, or give one to a crystal that really has none."], "caution": "Some of these results are doubtful; see the notes after them.", "structure": {"cell": {"a": 5.991, "c": 14.661}, "sites": [["K", "2b", 0, 0, 0.25], ["K", "4f", "1/3", "2/3", 0.1076], ["Gd", "2a", 0, 0, 0], ["Te", "4f", "1/3", "2/3", 0.6535], ["O", "6h", 0.5271, 0.0542, 0.25], ["O", "12k", 0.1775, 0.355, 0.5899]], "relaxed_in": "r²SCAN", "before_relaxation": {"source": "a guess, made by putting other elements into another crystal's structure, and relaxing or resizing it with learned potentials", "space_group": "P6_3/mmc", "cell": {"a": 5.989, "c": 14.641}, "sites": [["K", "2b", 0, 0, 0.25], ["K", "4f", "1/3", "2/3", 0.1115], ["Gd", "2a", 0, 0, 0], ["Te", "4f", "1/3", "2/3", 0.6535], ["O", "6h", 0.5273, 0.0546, 0.25], ["O", "12k", 0.1774, 0.3548, 0.5902]]}}, "values": {"formation_energy_eV_per_atom": -1.944, "energy_above_hull_meV_per_atom": 0, "cohesive_energy_eV_per_atom": 4.39, "band_gap_eV": 3.41, "gap_is_direct": true, "least_direct_gap_eV": 3.41, "density_g_per_cm3": 4.91, "volume_Å3_per_atom": 15.19, "magnetic_order": "ferromagnetic", "kind_of_order_is_decided_in_this_method": false, "net_moment_μB_per_formula_unit": 7.0, "formation_energy_with_spin_orbit_eV_per_atom": -1.935, "band_gap_with_spin_orbit_eV": 3.41, "dimensions_of_bonding": 3, "is_polar": false, "nearest_neighbours_Å": {"Te–O": 1.87, "Gd–O": 2.27, "K–O": 2.9}, "neighbours": {"K1": "12 O (6 at 2.98 and 6 at 3.01 Å) [KO₁₂ anticuboctahedron]", "K2": "12 O (3 at 2.90, 6 at 3.01 and 3 at 3.32 Å) [KO₁₂ cuboctahedron]", "Gd": "6 O at 2.27 Å [GdO₆ octahedron]", "Te": "6 O (3 at 1.87 and 3 at 2.02 Å) [TeO₆ octahedron, angles 77 to 97°]", "O1": "2 Te at 2.02 Å (89° apart) and 4 K (2 at 2.90 and 2 at 3.01 Å)", "O2": "1 Te at 1.87 Å, 1 Gd at 2.27 Å and 4 K (1 at 2.98, 2 at 3.01 and 1 at 3.32 Å)"}, "shortest_distances_of_other_pairs_Å": {"K–Te": 3.52, "K–Gd": 3.67}, "lowest_mixture_of_other_formulas": [{"formula": "K2TeO4", "space_group": "C2/c", "share_of_atoms": 0.7, "formation_energy_eV_per_atom": -1.558, "structure_is_from": "our own calculations"}, {"formula": "Gd2TeO6", "space_group": "P2_12_12_1", "share_of_atoms": 0.3, "formation_energy_eV_per_atom": -2.719, "structure_is_from": "the Materials Project"}], "energy_above_that_mixture_meV_per_atom": -37}, "notes_on_the_results": {"notes": ["The lowest orders that were compared lie within 1 meV per magnetic atom of each other, so in this method the crystal would order only below about 10 K, if at all, unless other pairs of spins couple more strongly.", "Through its 6 O, Gd shares corners with 6 Te. Through its 6 O, Te shares a face with 1 Te, and corners with 3 Gd. That count leaves out K.", "The formation energy is relative to bcc K, ferromagnetic hcp Gd, trigonal Te and O₂ molecules.", "The relaxed crystal is itself among the listed phases, one built by analogy with a form of K₃LaTe₂O₉.", "The magnetic order is undecided, since the lowest states are too close to rank with confidence.", "The gap depends on the order: in r²SCAN and on the same k-points, another state, with opposed spins and no net moment, has a gap that is 0.05 eV wider.", "The band gap is direct, at Γ. Both edges of the gap belong to the majority spin."]}, "run_times": {"relaxation_and_ground_state": ["The learned potential PET-OMat, first guess at the structure, which DFT may not use (30 atoms): 14 s on 4 vCPUs (AMD EPYC).", "r²SCAN single point, 3 runs (30 atoms, 32 k-points, spin-polarised): from 30 s (light settings) to 50 s on 4 vCPUs (Intel Xeon), summing to 1.9 min.", "r²SCAN single point, 6 runs (spin-polarised): from 17 s (60 atoms, 16 k-points, light settings) to 48 s (30 atoms, 147 k-points) on 16 vCPUs (Intel Xeon), summing to 2.9 min.", "r²SCAN relaxation (30 atoms, 32 k-points, spin-polarised, 6 steps): 34 s on 16 vCPUs (Intel Xeon).", "r²SCAN single point with band energies, 3 runs (30 atoms, spin-polarised): from 19 s (32 k-points, bands at 8 k-points) to 44 s (147 k-points, bands at 40 k-points) on 16 vCPUs (Intel Xeon), summing to 86 s.", "r²SCAN+SOC single point with band energies (30 atoms, 32 k-points, bands at 8 k-points): 52 s on 16 vCPUs (Intel Xeon).", "Together these used 1.7 vCPU-hours."]}}